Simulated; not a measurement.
{"formula": "C11H17NO3", "space_group": "P1", "property": "effective masses", "method": {"name": "r²SCAN+rVV10 without spin–orbit coupling or phonons, as the bare bands' conductivity masses, averaged over each edge's carriers at 300 K", "program": "The DFT code and BoltzTraP2 26.3.1"}, "notes": ["A carrier's mass is the harmonic mean over directions.", "The distance to the next band is the least at one k-point, among the states within 0.1 eV of the edge.", "Values are capped at 50 mₑ. A heavier mass is only rough, and the interpolation's noise can make it far too light.", "Coordinates of k are in the reciprocal axes of the conventional cell.", "The remaining notes are on the crystal's structure and ground state.", "In a crystal of molecules, the gap in r²SCAN+rVV10 was typically 35 to 45% narrower than by G₀W₀ in our tests."], "values": {"electron_mass_mₑ": 7.4, "electron_masses_by_direction_mₑ": {"at 8° from [101]": 3.1, "at 9° from the normal to the ac plane": 14, "at 19° from [10−1]": "over 50"}, "electron_density_of_states_mass_mₑ": 8.6, "effective_density_of_conduction_states_at_300_K_per_cm3": 6.3e+20, "conduction_bottom_at": "zone-boundary point k = (0.5, −0.5, 0)", "distance_to_the_next_conduction_band_eV": 1.12, "hole_mass_mₑ": 7.1, "hole_masses_by_direction_mₑ": {"at 6° from b": 3.4, "at 10° from [111]": 8.3, "at 18° from [10−1]": "over 50"}, "hole_density_of_states_mass_mₑ": 7.9, "effective_density_of_valence_states_at_300_K_per_cm3": 5.6e+20, "valence_top_at": "zone-boundary point k = (0, 0.5, −0.5)", "distance_to_the_next_valence_band_eV": 0.23}, "structure": {"cell": {"a": 5.782, "b": 6.358, "c": 8.253, "alpha": 107.85, "beta": 100.48, "gamma": 106.05}, "sites": [["C", "1a", 0, 0, 0], ["C", "1a", 0.0072, 0.4104, 0.1576], ["C", "1a", 0.0349, 0.2461, 0.99], ["C", "1a", 0.2043, 0.0035, 0.1405], ["C", "1a", 0.285, 0.3544, 0.9595], ["C", "1a", 0.3794, 0.0375, 0.4066], ["C", "1a", 0.5333, 0.002, 0.3042], ["C", "1a", 0.5358, 0.6843, 0.7013], ["C", "1a", 0.7949, 0.8052, 0.6877], ["C", "1a", 0.819, 0.2002, 0.8308], ["C", "1a", 0.8437, 0.6583, 0.5245], ["H", "1a", -0.002, 0.5721, 0.1405], ["H", "1a", 0.0236, 0.7549, 0.5132], ["H", "1a", 0.1678, 0.4613, 0.2727], ["H", "1a", 0.2985, 0.5249, 0.9506], ["H", "1a", 0.299, 0.2395, 0.8358], ["H", "1a", 0.3883, 0.0633, 0.5428], ["H", "1a", 0.4441, 0.3825, 0.0681], ["H", "1a", 0.3934, 0.6522, 0.581], ["H", "1a", 0.4897, 0.7857, 0.8154], ["H", "1a", 0.525, 0.5143, 0.7098], ["H", "1a", 0.6396, 0.1461, 0.8606], ["H", "1a", 0.7176, 0.9923, 0.3413], ["H", "1a", 0.6952, 0.6202, 0.4056], ["H", "1a", 0.8233, 0.9422, 0.0331], ["H", "1a", 0.8421, 0.3617, 0.8038], ["H", "1a", 0.8361, 0.3272, 0.1867], ["H", "1a", 0.8477, 0.4919, 0.5338], ["O", "1a", 0.1663, 0.0387, 0.3031], ["O", "1a", 0.8188, 0.0268, 0.673], ["O", "1a", 0.992, 0.8351, 0.8354], ["N", "1a", 0.4192, 0.9818, 0.1343]], "relaxed_in": "r²SCAN+rVV10", "starting_structure": "a measured one from the Crystallography Open Database"}, "ground_state": {"method": "r²SCAN+rVV10", "program": "dft", "energy_above_hull_meV_per_atom": 182, "magnetic_order": "none"}, "notes_on_the_results": {"notes": ["Electrons, whose edge lies at the zone-boundary point k = (0.5, −0.5, 0): 3.13 mₑ at 8° from [101], 14.1 at 9° from the normal to the ac plane and 60 at 19° from [10−1], with a harmonic mean of 7.37. Their density-of-states mass, with all bands and valleys, is 8.56 mₑ. At the edge's own wavevector, the next band lies 1.33 eV higher. Among the states within 0.1 eV of the edge, that vertical distance falls to about 1.12 eV.", "Holes, whose edge lies at the zone-boundary point k = (0, 0.5, −0.5): 3.44 mₑ at 6° from b, 8.34 at 10° from [111] and 84 at 18° from [10−1], with a harmonic mean of 7.09. Their density-of-states mass, with all bands and valleys, is 7.90 mₑ. At the edge's own wavevector, the next band lies 0.37 eV lower. Among the states within 0.1 eV of the edge, that vertical distance falls to about 0.23 eV.", "The remaining notes are on the crystal's structure and ground state.", "Its volume ends 6% smaller than in the measured structure from which it began. The calculation leaves out thermal and zero-point expansion."], "on_the_method": {"known_error": "We have no test on crystals of molecules or on bands as narrow as its electrons' and holes', whose masses depend strongly on the functional, and whose real carriers often hop as small polarons."}}, "run_times": {"this_property": ["r²SCAN+rVV10 single point with band energies, 4 runs (32 atoms, 48 k-points): from 12 s (bands at 106 k-points) to 28 s (bands at 320 k-points) on 16 vCPUs (AMD EPYC), summing to 79 s.", "BoltzTraP2, band interpolation and Boltzmann transport (32 atoms, 3 bands, 357 irreducible k-points): 3 s on 4 vCPUs (AMD EPYC).", "Together these used 21 vCPU-minutes."]}}